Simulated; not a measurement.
{"formula": "FrYbMnSe3", "space_group": "Cmcm", "property": "Bader charges", "method": {"name": "r²SCAN+rVV10, with Bader's analysis of the density", "program": "our DFT code", "known_error": "In our tests on over 100 crystals, our DFT code's and VASP's mean charges of an element differed by 0.01 e in the median, and by about 0.3 e at most, in perchlorates, where our DFT code's match a calculation with all the electrons."}, "notes": ["A Bader charge is not an oxidation state: in a salt it's usually smaller, and in an alloy it also counts how the atoms share the space.", "Our own script averages the atoms' charges, and gives any maximum of the density on a bond between two like atoms of a non-metal or metalloid to those atoms.", "Electrons between the atoms, as in an electride, count as an atom's unless the density has a maximum there.", "The values leave out spin–orbit coupling.", "The remaining notes are on the crystal's structure and ground state.", "One compound that might be among its lowest competing phases, FrYb₃Se₅ (structure by analogy, space group Pnma, with 36 atoms in its primitive cell), went uncalculated, so the energy above the hull may be too low.", "Nearly all the compounds of Fr from which the hull is built are copies of like elements' compounds, so a missing competing phase is likelier than usual.", "r²SCAN binds trivalent Yb too weakly, by about 0.6 eV for each Yb atom beyond its usual error, and divalent YbCl₂ by 0.4, in our tests against measurement. It also puts Yb's filled 4f levels too high, which narrows the gap of a compound of divalent Yb or closes it.", "r²SCAN+rVV10 can give a metal moments that are too large, or that the real one lacks, and can choose the wrong order."], "caution": "The crystal's structure or ground state is in some doubt; see the notes after the results.", "structure": {"cell": {"a": 4.176, "b": 16.001, "c": 11.019}, "sites": [["Fr", "4c", 0, 0.262, 0.25], ["Yb", "4a", 0, 0, 0], ["Mn", "4c", 0, 0.5435, 0.25], ["Se", "4c", 0, 0.9522, 0.25], ["Se", "8f", 0, 0.3835, 0.5539]], "relaxed_in": "r²SCAN+rVV10", "starting_structure": "a guess, made by putting other elements into another crystal's structure, with its cell estimated from like compounds, by learned potentials and a fit to DFT's volumes"}, "values": {"mean_charges_e": {"Fr": 0.81, "Yb": 1.72, "Mn": 1.06, "Se": -1.2}, "mean_basin_volumes_Å3": {"Fr": 42.1, "Yb": 15.4, "Mn": 14.1, "Se": 37.5}}, "ground_state": {"method": "r²SCAN+rVV10", "program": "our DFT code", "energy_above_hull_meV_per_atom": 0, "magnetic_order": "ferrimagnetic", "kind_of_order_is_decided_in_this_method": false}, "notes_on_the_results": {"notes": ["The remaining notes are on the crystal's structure and ground state.", "The magnetic order is undecided, since the lowest states are too close to rank with confidence.", "With an open 4f shell on Yb, the crystal may really have a gap: in our tests r²SCAN left none in NaYbS₂, to which HSE06 gave 2.2 eV.", "Spin–orbit coupling takes the ground state's density of states at the Fermi level from 0.56 to 0.91 per eV per atom. So large a change may come from a sharp peak, and is then unreliable."]}, "run_times": {"this_property": ["Our DFT code, r²SCAN+rVV10 single point with Bader charges (12 atoms, 288 k-points, spin-polarised): 7.7 min on 16 vCPUs (Intel Xeon)."]}}